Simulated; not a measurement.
{"formula": "TlPuV2O8", "space_group": "C2/m", "property": "band gap", "method": {"name": "HSE06, without phonons or spin–orbit coupling", "program": "dft", "known_error": "We have no test on such magnets, and in our tests on four magnetic dioxides of actinides HSE06 missed the measured gap by 0.3 eV on average."}, "notes": ["The least direct gap is taken within one spin.", "Spin–orbit coupling, which is left out, splits a partly filled f shell, and may change this gap markedly.", "Coordinates of k are in the reciprocal axes of the conventional cell.", "The remaining notes are on the crystal's structure and ground state.", "A partly filled 5f shell has several states in r²SCAN, and a calculation can end in one that is up to 0.1 eV per atom above the lowest, with another gap and another ranking of the magnetic orders.", "r²SCAN puts the filled 5f levels of plutonium too high and the empty ones too low, so the real gap may be much wider than r²SCAN's, as it was by 1.5 to 2 eV in our tests of three dioxides.", "r²SCAN can choose the wrong magnetic order, or give one to a crystal that really has none."], "caution": "Some of these results are doubtful; see the notes after them.", "structure": {"cell": {"a": 9.184, "b": 5.866, "c": 8.038, "beta": 92.65}, "sites": [["Tl", "2a", 0, 0, 0], ["Pu", "2c", 0, 0, 0.5], ["V", "4i", 0.3672, 0, 0.7136], ["O", "4i", 0.2258, 0, 0.5633], ["O", "4i", 0.3073, 0, 0.899], ["O", "8j", 0.0285, 0.2521, 0.3133]], "relaxed_in": "r²SCAN", "starting_structure": "a calculated one from the Alexandria database"}, "values": {"band_gap_eV": 2.57, "gap_type": "indirect", "valence_top_at": "zone-boundary point k = (0.5, 0.5, −0.5)", "conduction_bottom_at": "Γ", "least_direct_gap_eV": 2.61, "least_direct_gap_at": "Γ", "band_gap_with_spin_orbit_eV": null}, "ground_state": {"method": "r²SCAN", "program": "dft", "energy_above_hull_meV_per_atom": 43, "band_gap_eV": 1.23, "band_gap_with_spin_orbit_eV": 1.23, "magnetic_order": "ferromagnetic", "kind_of_order_is_decided_in_this_method": false}, "notes_on_the_results": {"notes": ["Both edges belong to the majority spin.", "HSE06's state is the lower of two that were found with the d or f orbitals filled differently, by 4 meV per atom.", "HSE06 with spin–orbit coupling isn't set up here for magnets. The change that the coupling makes in r²SCAN would leave a gap of 2.57 eV, but what it does to this partly filled shell there needn't hold in HSE06.", "The remaining notes are on the crystal's structure and ground state.", "The ground state's moments on plutonium are the spins alone, without the orbital moments that spin–orbit coupling brings. The real moments on plutonium, and their order, may be quite different, or they may vanish.", "The magnetic order is undecided, since the lowest states are too close to rank with confidence.", "A run with spin–orbit coupling can settle in several states, so it was started both afresh and from the saved density of a run without the coupling. The start from the density gives the values with the coupling, since it ended 113 meV per Pu atom below the fresh start, which had a gap of 0.95 eV. These starts can't rule out a still lower state. Each run that read the density was on the DFT code, and its time includes a repeat of the run that saved it."]}, "run_times": {"this_property": ["HSE06 single point with band energies, 2 runs (12 atoms, 36 k-points, bands at 4 k-points, spin-polarised): 3.7 to 3.9 min each on 16 vCPUs.", "PBEsol+U single point, 2 runs (12 atoms, 16 k-points, spin-polarised): 9 to 30 s each on 4 vCPUs (Intel Xeon).", "PBEsol+U search for the lowest filling of the orbitals (12 atoms, 16 k-points, spin-polarised, light settings): 2.5 min on 4 vCPUs (Intel Xeon).", "Together these used 2.2 vCPU-hours."]}}